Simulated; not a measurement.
{"formula": "La4Mn5Si4O22", "space_group": "C2/m", "property": "electric field gradients and quadrupole couplings", "method": {"name": "r²SCAN+U (U = 1.7 eV on Mn)", "program": "dft", "known_error": "In our tests on 74 crystals, none a known magnet or with a U, 83 quadrupole couplings lay typically 10% from the measured ones, but small ones can be far off, and in four salts with nearly degenerate d orbitals Fe's Mössbauer splittings were mostly 1.6 to 3 times too large."}, "notes": ["The gradients are for atoms at rest. Vzz is the tensor's principal value of largest size. A coupling is the size of eQVzz/h, for the isotope's tabulated quadrupole moment Q (Stone, IAEA, INDC(NDS)-0833, 2021). A site's number counts its element's sites in the structure's order.", "The gradients are those of the magnetic state, whose order, uneven filling of the orbitals or slight distortion can give a site a gradient or an asymmetry that the structure's symmetry forbids. Where it makes a site's atoms differ, the largest is given. An NQR line leaves out the hyperfine field of that order, which would split it.", "The remaining notes are on the crystal's structure and ground state.", "In our tests on oxides of divalent Mn or Ni, the gap in r²SCAN with a U was mostly too narrow, by up to 1.8 eV.", "r²SCAN+U can choose the wrong magnetic order, or give one to a crystal that really has none."], "caution": "Some of these results are doubtful; see the notes after them.", "values": {"sites": {"La1": {"Vzz_1e21_V_per_m2": -8.26, "asymmetry": 0.21, "isotope": "139La", "quadrupole_coupling_size_MHz": 41.1, "highest_NQR_line_MHz": 8.77}, "La2": {"Vzz_1e21_V_per_m2": -11.5, "asymmetry": 0.43, "isotope": "139La", "quadrupole_coupling_size_MHz": 57.5, "highest_NQR_line_MHz": 12.1}, "Mn1": {"Vzz_1e21_V_per_m2": -4.16, "asymmetry": 0.07, "Vzz_axis": "at 17° to its shortest bond (to O)", "isotope": "55Mn", "quadrupole_coupling_size_MHz": 33.2, "highest_NQR_line_MHz": 9.95}, "Mn2": {"Vzz_1e21_V_per_m2": 5.03, "asymmetry": 0.3, "Vzz_axis": "towards a neighbouring O", "isotope": "55Mn", "quadrupole_coupling_size_MHz": 40.1, "highest_NQR_line_MHz": 11.8}, "Mn3": {"Vzz_1e21_V_per_m2": -3.11, "asymmetry": 0.46, "Vzz_axis": "towards a neighbouring O", "isotope": "55Mn", "quadrupole_coupling_size_MHz": 24.8, "highest_NQR_line_MHz": 7.17}, "Si1": {"Vzz_1e21_V_per_m2": -3.04, "asymmetry": 0.53}, "Si2": {"Vzz_1e21_V_per_m2": 3.11, "asymmetry": 0.92}, "O1": {"Vzz_1e21_V_per_m2": 3.26, "asymmetry": 0.51, "isotope": "17O", "quadrupole_coupling_size_MHz": 2.02, "highest_NQR_line_MHz": 0.579}, "O2": {"Vzz_1e21_V_per_m2": -8.6, "asymmetry": 0.04, "isotope": "17O", "quadrupole_coupling_size_MHz": 5.33, "highest_NQR_line_MHz": 1.6}, "O3": {"Vzz_1e21_V_per_m2": 8.96, "asymmetry": 0.09, "isotope": "17O", "quadrupole_coupling_size_MHz": 5.55, "highest_NQR_line_MHz": 1.66}, "O4": {"Vzz_1e21_V_per_m2": 4.21, "asymmetry": 0.8, "isotope": "17O", "quadrupole_coupling_size_MHz": 2.61, "highest_NQR_line_MHz": 0.714}, "O5": {"Vzz_1e21_V_per_m2": -5.83, "asymmetry": 0.11, "isotope": "17O", "quadrupole_coupling_size_MHz": 3.61, "highest_NQR_line_MHz": 1.08}, "O6": {"Vzz_1e21_V_per_m2": 6.08, "asymmetry": 0.58, "isotope": "17O", "quadrupole_coupling_size_MHz": 3.76, "highest_NQR_line_MHz": 1.07}, "O7": {"Vzz_1e21_V_per_m2": 3.21, "asymmetry": 0.05, "isotope": "17O", "quadrupole_coupling_size_MHz": 1.99, "highest_NQR_line_MHz": 0.596}, "O8": {"Vzz_1e21_V_per_m2": -4.5, "asymmetry": 0.35, "isotope": "17O", "quadrupole_coupling_size_MHz": 2.79, "highest_NQR_line_MHz": 0.817}}}, "structure": {"cell": {"a": 14.077, "b": 5.585, "c": 11.708, "beta": 114.3}, "sites": [["La", "4i", 0.2621, 0, 0.2392], ["La", "4i", 0.448, 0, 0.7521], ["Mn", "2a", 0, 0, 0], ["Mn", "4h", 0, 0.2478, 0.5], ["Mn", "4i", 0.2314, 0, 0.499], ["Si", "4i", 0.087, 0, 0.7626], ["Si", "4i", 0.3344, 0, 0.9502], ["O", "4i", 0.0027, 0, 0.82], ["O", "4i", 0.0824, 0, 0.4858], ["O", "4i", 0.2076, 0, 0.8651], ["O", "4i", 0.3637, 0, 0.0973], ["O", "4i", 0.4139, 0, 0.5121], ["O", "8j", 0.074, 0.2453, 0.6795], ["O", "8j", 0.1219, 0.2692, 0.0984], ["O", "8j", 0.2104, 0.2521, 0.3768]], "relaxed_in": "r²SCAN+U (U = 1.7 eV on Mn)", "starting_structure": "a calculated one from the Materials Project"}, "ground_state": {"method": "r²SCAN+U", "program": "dft", "energy_above_hull_meV_per_atom": 0, "magnetic_order": "antiferromagnetic"}, "notes_on_the_results": {"notes": ["By Löwdin's projections, Mn1's d orbitals hold 5.20 electrons, and dxy + dx²−y² − (dxz + dyz)/2 − dz² is −0.01, with z along the axis of Vzz; Mn2's d orbitals hold 4.98 electrons, and dxy + dx²−y² − (dxz + dyz)/2 − dz² is +0.08, with z along the axis of Vzz; Mn3's d orbitals hold 5.05 electrons, and dxy + dx²−y² − (dxz + dyz)/2 − dz² is −0.38, with z along the axis of Vzz. These counts move charge from anions to cations, so they compare only between sites with like neighbours, and to about 0.03 electron. A positive imbalance makes Vzz more positive, but uneven p orbitals, which aren't counted, often outweigh it.", "Where the asymmetry is near 1, Vzz's sign and axis say little.", "The remaining notes are on the crystal's structure and ground state.", "The electrons with a U may settle in several states, and this is the lowest that a search found in this cell."]}, "run_times": {"this_property": ["r²SCAN+U single point with electric field gradients (70 atoms, 60 k-points, spin-polarised): 3.4 min on 16 vCPUs (AMD EPYC).", "r²SCAN+U single point (70 atoms, 60 k-points, spin-polarised): 4.3 min on 16 vCPUs (AMD EPYC).", "Together these used 2.1 vCPU-hours."]}}